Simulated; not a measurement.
{"formula": "RbKTl2O2", "space_group": "Cm", "property": "effective masses", "method": {"name": "r²SCAN without spin–orbit coupling or phonons, as the bare bands' conductivity masses, averaged over each edge's carriers at 300 K", "program": "The DFT code and BoltzTraP2 26.3.1", "known_error": "In our tests against HSE06 with spin–orbit coupling, r²SCAN's mean masses were 8% off for the electrons of 12 semiconductors and 13% off for the holes of nine, which were mostly too light."}, "notes": ["A carrier's mass is the harmonic mean over directions.", "The distance to the next band is the least at one k-point, among the states within 0.1 eV of the edge.", "Spin–orbit coupling on its heavy atoms can change the masses markedly.", "Coordinates of k are in the reciprocal axes of the conventional cell.", "The remaining notes are on the crystal's structure and ground state.", "The gap in r²SCAN is typically 20 to 30% too narrow, by our tests."], "caution": "Some of these results are doubtful; see the notes after them.", "values": {"electron_mass_mₑ": 0.44, "electron_masses_by_direction_mₑ": {"at 3° from [10−1]": 0.35, "along b": 0.5, "at 25° from the normal to the ab plane": 0.51}, "electron_density_of_states_mass_mₑ": 0.69, "effective_density_of_conduction_states_at_300_K_per_cm3": 1.4e+19, "conduction_bottom_at": "near k = (1.21, 0, −0.36)", "distance_to_the_next_conduction_band_eV": 1.28, "hole_mass_mₑ": 1.8, "hole_masses_by_direction_mₑ": {"at 11° from [101]": 1.1, "along b": 2.4, "at 22° from c": 3.3}, "hole_density_of_states_mass_mₑ": 3.3, "effective_density_of_valence_states_at_300_K_per_cm3": 1.5e+20, "valence_top_at": "near k = (0, 0.34, 0)", "distance_to_the_next_valence_band_eV": 0.77}, "structure": {"cell": {"a": 13.361, "b": 3.657, "c": 6.336, "beta": 106.65}, "sites": [["Rb", "2a", 0, 0, 0], ["K", "2a", 0.2564, 0, 0.6928], ["Tl", "2a", 0.48, 0, 0.491], ["Tl", "2a", 0.7635, 0, 0.1929], ["O", "2a", 0.3709, 0, 0.1298], ["O", "2a", 0.871, 0, 0.556]], "relaxed_in": "r²SCAN", "starting_structure": "a calculated one from the Open Quantum Materials Database"}, "ground_state": {"method": "r²SCAN", "program": "dft", "energy_above_hull_meV_per_atom": 4, "magnetic_order": "none"}, "notes_on_the_results": {"notes": ["HSE06 puts the valence top near k = (0, 0.4, 0), so the holes' masses may differ from these."]}, "run_times": {"this_property": ["r²SCAN single point with band energies, 2 runs (6 atoms, 80 k-points): 6 s (bands at 2 k-points) and 16 s (bands at 109 k-points) on 4 vCPUs (Intel Xeon).", "r²SCAN single point with band energies, 4 runs (6 atoms, 80 k-points): from 7 s (bands at 264 k-points) to 12 s (bands at 320 k-points) on 16 vCPUs, summing to 36 s.", "BoltzTraP2, band interpolation and Boltzmann transport (6 atoms, 2 bands, 616 irreducible k-points): 8 s on 4 vCPUs (AMD EPYC).", "Together these used 12 vCPU-minutes."]}}